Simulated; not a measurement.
{"formula": "Ba2GdNbO6", "space_group": "Fm-3m", "property": "orbital make-up of the electronic states", "method": {"name": "r²SCAN, with Löwdin's projections of the states", "program": "our DFT code", "known_error": "In our tests on 61 crystals, our DFT code and VASP agreed within 0.05 eV on a centre and 1 point on a share nine times in ten, but another choice of orbitals often changes a share by 10 to 60% of itself, and typically moves a centre by 0.1 eV, or by 0.3 for an early metal's d and 0.7 for a metal's p."}, "notes": ["Our DFT code projects the states on free atoms' orbitals, made orthogonal by Löwdin's method, and our own script averages over energy, so counts and shares are approximate.", "A shell's centre is the mean energy of the middle 80% of its filled states, over all its element's atoms, and its marks are the means around their 10% and 90% points. Its count includes its share of the bonds, so a formally empty shell has one too.", "What a shell has below the lowest energy that is counted, as in the 2s bands of N, O and F, is left out, so its count can be short.", "r²SCAN puts Gd's filled 4f states about 3 eV too high, and its empty ones too low.", "Energies are from the valence-band top, and states are counted down to −12 eV, or −17 for Ba 5p. A shell may have gaps between its marks, so its centre is a mean and needn't be a level. Weight in a distant band can pull a mark far out, and the centre too.", "The shares of the highest filled and the lowest empty state are means over any states that are degenerate with them. Those within 0.3 eV can differ, since a flatter band nearby can outweigh that state.", "The rest of the states lies in shells that aren't named, such as most elements' outer s, or in no orbital, as between the atoms. Most metals' empty p shells aren't projected on, so their neighbours' counts and shares take in part of that weight.", "The empty d shell of Ba is projected on for the shares, and not for the counts.", "The d shells of Ba and Gd are wide enough to take in part of the neighbours' states, so their weight in the filled states can be too high.", "These states are calculated without spin–orbit coupling, which would split Ba 5p and Gd 4f.", "The remaining notes are on the crystal's structure and ground state.", "A measured crystal that otherwise matches it is reported with a distortion to a lower symmetry, which the calculated one lacks.", "In a wide-gap oxide of Ti, V, Nb, Ta, Mo or W, the gap in r²SCAN is typically 0 to 15% below the measured edge of absorption, by our tests.", "r²SCAN can choose the wrong magnetic order, or give one to a crystal that really has none."], "caution": "The crystal's structure or ground state is in some doubt; see the notes after the results.", "values": {"filled_shells": {"Ba 5p": {"electrons_per_atom": 5.9, "centre_eV": -11.07, "lower_mark_eV": -11.3, "upper_mark_eV": -10.6}, "Gd 5d": {"electrons_per_atom": 1.4, "centre_eV": -2.48, "lower_mark_eV": -5.8, "upper_mark_eV": -1.1}, "Gd 4f": {"electrons_per_atom": 7.1, "centre_eV": -1.7, "lower_mark_eV": -2.2, "upper_mark_eV": -0.8}, "Nb 4d": {"electrons_per_atom": 2.6, "centre_eV": -3.34, "lower_mark_eV": -4.0, "upper_mark_eV": -2.7}, "O 2p": {"electrons_per_atom": 5.0, "centre_eV": -1.77, "lower_mark_eV": -3.5, "upper_mark_eV": -0.4}}, "shares_within_0.3_eV_of_the_valence_band_top_percent": {"O 2p": 88, "Gd 4f": 9, "Ba 5d": 1, "the rest": 2}, "shares_within_0.3_eV_of_the_conduction_band_bottom_percent": {"Nb 4d": 59, "Gd 5d": 22, "Ba 5d": 8, "O 2p": 8, "the rest": 2}, "shares_of_the_highest_filled_state_percent": {"O 2p": 80, "Gd 4f": 17, "Ba 5d": 1, "the rest": 3}, "shares_of_the_lowest_empty_state_percent": {"Nb 4d": 52, "Gd 5d": 30, "Ba 5d": 10, "O 2p": 7, "the rest": 2}, "other_spins_edge_below_the_valence_band_top_eV": 0.14, "other_spins_edge_above_the_conduction_band_bottom_eV": 0.17, "top_and_bottom_have_opposite_spins": false}, "structure": {"cell": {"a": 8.521}, "sites": [["Ba", "8c", 0.25, 0.25, 0.25], ["Gd", "4a", 0, 0, 0], ["Nb", "4b", 0.5, 0.5, 0.5], ["O", "24e", 0.2659, 0, 0]], "relaxed_in": "r²SCAN", "starting_structure": "a calculated one from the Materials Project"}, "ground_state": {"method": "r²SCAN", "program": "our DFT code", "energy_above_hull_meV_per_atom": 5, "magnetic_order": "ferromagnetic", "kind_of_order_is_decided_in_this_method": false}, "notes_on_the_results": {"notes": ["The highest energy at which Ba 5p holds most of the states is −10.86 eV, and the next band begins 6.70 eV above that.", "The remaining notes are on the crystal's structure and ground state.", "The crystal lies 5 meV per atom above another structure of this formula, a measured one (COD 1528500) in space group I4/m.", "The magnetic order is undecided, since the lowest states are too close to rank with confidence.", "The gap depends on the order: in r²SCAN and on the same k-points, another state, with opposed spins and no net moment, has a gap that is 0.23 eV wider."]}, "run_times": {"this_property": ["Our DFT code, r²SCAN single point with density of states, 2 runs (10 atoms, 5×5×5 k-mesh, 11×11×11 k-mesh for the density of states, spin-polarised): 17 to 18 s each on 16 vCPUs (AMD EPYC).", "Of these, the runs added for the analysis of the shells (methods run: r²SCAN) used 4.5 vCPU-minutes.", "Of these, the runs added for the analysis of the band edges (methods run: r²SCAN) used 4.8 vCPU-minutes.", "A calculation may also rest on runs that weren't added for it."]}}